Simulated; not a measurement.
{"film": "amorphous In–Ga–Zn oxide (In:Ga:Zn = 4:1:1)", "defect": "a proton", "series": "Protons in whole cells of amorphous In–Ga–Zn oxides, from film to film", "method": "Plane-wave PAW DFT in our DFT code, at the one k-point (¼, ¼, ¼) and at the film's own fixed lattice. r²SCAN found the structures, with the middle of a smooth cutoff at 330 eV in the searches and then at 540 eV. HSE06, DD-PBE0 and HISS are single points at those structures, at 510 eV. DD-PBE0 has 1/ε∞ = 0.257 of exact exchange, by the film's calculated ε∞, and HISS is a double range-separated hybrid. An even number of electrons was relaxed without spin, and then tested for a lower magnetic state in r²SCAN, but not in the hybrids. \"HSE06, relaxed\" has each structure converged again in HSE06. The search alone was at the k-point (½, ½, ½). A site is named by the metals about its O in the perfect film. The proton was relaxed from three starts on every O, and from more on the lower ones, with no anneal of the film. The hydride was relaxed in holes throughout the cell, and again about the lowest. A minimum or a hop wasn't kept if its atoms that move over 0.5 Å are 20 or more, and form a chain across the cell, and so join their own images. A glass can relax for good when it's disturbed. So at low or limiting minima the defect was undone and the film relaxed, and any gain of over 0.05 eV was added back there, and at each minimum that is nearer to that film than to the first. That test can miss a gain, so a low site may still owe some of its depth to one. It can also find a gain that a form hadn't taken, which puts that form too high. At −1, H was also searched throughout the cell as a hydroxyl beside two electrons that metals trap, mostly by drawing two metals together as the O between them made way. That search was at (¼, ¼, ¼), and passed over any form whose undoing left the glass itself lower. Each such form has its own correction for images. It had no hops, so how fast it arises is unknown. Hops between those minima were then tried in rounds, the likeliest to carry the flow first, by nudged elastic bands or from guessed saddles, and each saddle was converged and relaxed down both sides. It gets the lesser of their gains, and lies no lower than either. A converged elastic band also joins its own ends, at its top, and a low one that failed to was run longer, with twice the images. A band can step over a narrow saddle or a gain, or pass through a minimum or a hop that spans the cell, and so may join its ends too low. The search paired only minima whose O lie within 3.5 Å in the perfect film, and tried at most two hops between two O. But the film can shift two O together, so a last stage also allowed pairs whose O lie further apart, and any hop that was guessed to be low. It tried those that were likely to lower the way across, in up to six rounds. The long-range barrier is the top of the lowest way that was found from a site to its own periodic image, over the cell's lowest site, without the zero-point energy. The diffusivity D is that of one defect in equilibrium on the whole periodic network, as the mean of three axes. The search aims at the lowest way in any direction, so D is often that of one channel, which repeats from cell to cell. Rates are from harmonic transition-state theory with quantum modes and no thermal expansion, times Skodje and Truhlar's tunnelling factor for a parabolic barrier. A prefactor is one saddle's rate divided by exp(−barrier/kT), so it includes the zero-point energy, which the barrier leaves out. Every method's rate has r²SCAN's prefactor, in which any other mode within 15 cm⁻¹ of zero counts as 15. The modes are the whole cell's, at the search's settings. A site's share of the time includes its vibrations' free energy, and a rate from the lowest site counts only for that site's share. Only the sites and saddles that matter most were converged at 540 eV, and have their own hybrids and modes. The rest keep the search's energies, moved as those moved on average, though a hybrid can reorder them by a few tenths of an eV. A linear fit of ours, of the hybrids' energies to interatomic distances, then picked any further minima of charge +1 that a hybrid might put under the lowest, and up to three of those were converged too. One was passed over if it lay in another relaxed film, or if its own or a neighbour's undoing showed a gain in r²SCAN, or by that fit one of over half its depth in a hybrid. No value is the fit's. It also picked saddles to converge, where their assumed heights made a hybrid's way across seem too low or too high. A step's free energy is never taken as lower than that of either end. Where unconverged minima more than halved D in that way, the weightiest were converged too. A missed hop would make D too low, and a missed deeper site too high. A real film also has rarer and deeper sites than one cell, and other defects that trap, so fewer defects should move more slowly there. A formation energy has the Fermi level at the same method's conduction edge, with the atoms at rest, counts O from ½O₂ and H from ½H₂, and has Kumagai and Oba's correction for a charge's images, as the mean over the cell's converged structures at that charge. The level is the Fermi level at which the lowest forms that were found at the two charges tie, wherever they lie in the cell. It's counted from that edge, so one in the gap is negative. D at the edge is for the Fermi level at the conduction edge, if the proton freely becomes the cell's lowest hydride or, where that was searched, its lowest hydroxyl beside two trapped electrons, which are assumed not to move. It counts H's own three modes in each. A hydride can in fact hop, which may raise it by several decades where the (+1/−1) level is in the gap, while a lower form at −1 would lower it. In, Ga and Zn count as bonded to O within 2.65, 2.35 and 2.5 Å, and to H within 2.45, 2.2 and 2.25. A bond to O is broken or made if it passes that by 0.15 Å on both sides.", "film's_making": "The film is modelled by 7 cubic, periodic and stoichiometric cells of 174 atoms, with no surface and no hydrogen of their own. A learned potential cooled each from a melt, at 10 K/ps from 1,900 to 700 K, at no pressure. 1 more of this film's cells was dropped for beginning to crystallise. r²SCAN relaxed the cells to zero pressure, though a cube keeps a shear stress of about 1 GPa, and aged them: it put a vacancy (neutral, and +2) or a proton at each O, or a hydride beside each metal atom, relaxed, undid that and relaxed again, and kept any form that was over 0.04 eV lower with no O–O or metal–metal bond. A wider search can still find lower ones. A sputtered or ALD film isn't made so, and its structure may differ.", "known_errors": "In six cells of different compositions, r²SCAN's search went on with more starts at every O and about 70% more hops, but within its limits on which minima it pairs. That moved the barrier by at most 0.04 eV (3%), and D at 300 °C by at most 0.4 of a decade. An anneal by a learned potential, of 32 ps at up to 900 K, then led to a deeper site in two, by 0.12 and 0.18 eV (9 and 15% of the barrier, and about a decade in D), or in all six, by up to 0.5, if changes that span the cell count. In 14 cells the lowest site and the two weightiest saddles were converged again in a cell eight times as large, in r²SCAN at the lower cutoff and with no new search. The heights of 27 saddles moved by 0.12 eV (root mean square; 9% of the mean barrier), and by up to 0.3, while 1 didn't converge. None of those cells was of lowered density. Some of a site's depth in a hybrid may be a gain of the film's that r²SCAN lacks. The remaining tests were of single hops in such films. At the full cutoff and with opposite finite differences, 12 hops' r²SCAN prefactors moved by 0.08 of a decade (root mean square; 20%), but the harmonic approximation itself wasn't tested. At the same structures, 31 r²SCAN barriers differed in VASP by 0.05 eV (root mean square; 6%). Against the RPA at the same structures, 36 barriers of defects with H were on average 12% lower in r²SCAN, and 7 to 8% in HSE06 and DD-PBE0, while HISS's scattered by 12%. For 24 of bare vacancies, the root mean square difference was 5% in HSE06 and DD-PBE0, 10% in r²SCAN and 14% in HISS.", "lab_check": "For H⁺ in crystalline In₂O₃, HSE06's diffusivity at 450 °C was 6 times the measured one, within our bar of 30 times, but its activation energy was 44% (0.21 eV) too high, which misses our bar of 25%. In amorphous InGaZnO₄, HSE06's diffusivity (a geometric mean of eight cells) was off from four measured ones by a factor of 12 (from the logarithms' root mean square), within the bar of 30, being about 12 times too low at 100 °C and 19 times too high at 400. Its activation energy was 54% (0.44 eV) over the slope through those four, which misses the bar of 25%, and the other methods' were 46 to 68% over. The search was widened after the first comparison, in which HSE06 had a factor of 14 and 61%. In crystalline ZnO, where we set no bar as measured slopes disagree, HSE06's diffusivity at 300 °C was about 85 times two measured ones, which traps may lower. Models of films' anneals and transistors' drift that were built on like calculations have missed their tests against measurements.", "cell": {"name": "cell 2", "atoms": "In48 Ga12 Zn12 O102", "side_Å": 13.23, "film's_density_g/cm³": 6.37, "defects_per_cm³": "4e+20"}, "search": "456 relaxations and 437 tried hops (32 of them in the last stage) gave 399 minima and 313 saddles that were kept. Of those, 7 sites and 21 tops were converged at 540 eV and kept, which in r²SCAN at 300 °C have 89% of the defect's time and 60% of the resistance. The main ones are given.", "lowest_sites": [{"site": "O 80 (In4)", "hydrogen": [{"nearest_O_Å": 0.993, "next_O_Å": 1.72, "between_those_O_Å": 2.68, "nearest_O's_metals": "In at 2.15 Å (5 O), In at 2.19 Å (6 O), In at 2.31 Å (6 O)", "Bader_charge_e": 0.63}], "film's_change": {"furthest_move": "In by 2.14 Å", "move_over_0.5_Å": "1 In, 2 Zn and 1 O", "bonds_broken": "3 In–O, 1 Ga–O and 1 Zn–O", "bonds_made": "3 In–O and 2 Zn–O"}, "over_the_lowest_eV": {"r²SCAN": 0.0, "HSE06": 0.0, "DD-PBE0": 0.0, "HISS": 0.01, "HSE06, relaxed": 0.0}, "share_of_the_defect's_time_in_r²SCAN": {"100 °C": "30%", "400 °C": "13%"}}, {"site": "O 80 (In4)", "hydrogen": [{"nearest_O_Å": 0.992, "next_O_Å": 1.73, "between_those_O_Å": 2.69, "nearest_O's_metals": "In at 2.15 Å (5 O), In at 2.19 Å (6 O), In at 2.31 Å (6 O)", "Bader_charge_e": 0.63}], "film's_change": {"furthest_move": "In by 2.13 Å", "move_over_0.5_Å": "1 In, 1 Zn and 1 O", "bonds_broken": "3 In–O, 1 Ga–O and 1 Zn–O", "bonds_made": "3 In–O"}, "over_the_lowest_eV": {"r²SCAN": 0.03, "HSE06": 0.02, "DD-PBE0": 0.02, "HISS": 0.0, "HSE06, relaxed": 0.02}, "share_of_the_defect's_time_in_r²SCAN": {"100 °C": "34%", "400 °C": "23%"}}], "lowest_way_across_in_r²SCAN": {"steps": 20, "sites": "O 144 (In3Zn), O 124 (In3), O 170 (In2Zn), O 105 (In3Zn), O 117 (In3), O 91 (In4), O 146 (In3), O 73 (InGa2), O 86 (In2Zn), O 85 (In2Zn2), O 144 (In3Zn)"}, "limiting_steps": [{"step": "the proton moves to another O", "top": "a saddle", "sites": ["In2Zn", "In2Zn2"], "H_moves_Å": 2.77, "film's_change": {"furthest_move": "Zn by 1.04 Å", "move_over_0.5_Å": "1 Zn", "bonds_broken": "1 Zn–O", "bonds_made": "1 Zn–O"}, "hydrogen": [{"nearest_O_Å": 1.131, "next_O_Å": 1.26, "between_those_O_Å": 2.34, "nearest_O's_metals": "Zn at 1.95 Å (4 O), In at 2.06 Å (4 O), In at 2.43 Å (6 O)", "Bader_charge_e": 0.63}], "atoms_within_3.5_Å_of_the_moving_H_xyz": "H 0.00 0.00 0.00; O 0.19 -0.77 0.81; O -0.51 1.03 -0.52; Zn 1.94 0.07 1.00; In -1.94 0.38 0.95; Zn -1.27 0.20 -2.15; O -2.58 -0.71 -0.88; O 0.71 0.35 -2.97; O 2.74 1.38 -0.15; In 0.42 -2.55 1.82; In -1.02 3.04 -0.87; O -1.45 1.43 2.64; In 1.97 1.77 -2.10", "imaginary_wavenumber_cm⁻¹": 515, "over_the_lowest_site_eV": {"r²SCAN": 1.15, "HSE06": 1.31, "HISS": 1.48, "HSE06, relaxed": 1.34}, "prefactor_from_r²SCAN's_lowest_site_THz": {"100 °C": 96.0, "200 °C": 46.0, "300 °C": 29.0, "400 °C": 21.0}, "share_of_the_network's_resistance_in_r²SCAN": {"100 °C": "30%", "400 °C": "16%"}}, {"step": "the proton moves to another O", "top": "a saddle", "sites": ["InGa2", "In3"], "H_moves_Å": 2.85, "film's_change": {"furthest_move": "O by 0.56 Å", "move_over_0.5_Å": "1 O"}, "hydrogen": [{"nearest_O_Å": 1.231, "next_O_Å": 1.24, "between_those_O_Å": 2.43, "nearest_O's_metals": "Ga at 1.88 Å (4 O), In at 2.17 Å (6 O), Ga at 2.17 Å (5 O)", "Bader_charge_e": 0.6}], "imaginary_wavenumber_cm⁻¹": 1120, "over_the_lowest_site_eV": {"r²SCAN": 1.17, "HSE06": 1.29, "HISS": 1.44, "HSE06, relaxed": 1.29}, "prefactor_from_r²SCAN's_lowest_site_THz": {"100 °C": 410.0, "200 °C": 140.0, "300 °C": 79.0, "400 °C": 54.0}, "share_of_the_network's_resistance_in_r²SCAN": {"100 °C": "20%", "400 °C": "13%"}, "sets_the_barrier_in": ["HSE06", "HSE06, relaxed"]}, {"step": "the proton moves to another O", "top": "a saddle", "sites": ["In3", "In4"], "H_moves_Å": 1.32, "film's_change": {"furthest_move": "In by 0.22 Å"}, "hydrogen": [{"nearest_O_Å": 1.207, "next_O_Å": 1.26, "between_those_O_Å": 2.41, "nearest_O's_metals": "In at 2.08 Å (5 O), In at 2.13 Å (6 O), In at 2.28 Å (6 O)", "Bader_charge_e": 0.61}], "imaginary_wavenumber_cm⁻¹": 1042, "over_the_lowest_site_eV": {"r²SCAN": 1.07, "HSE06": 1.18, "HISS": 1.35, "HSE06, relaxed": 1.19}, "prefactor_from_r²SCAN's_lowest_site_THz": {"100 °C": 210.0, "200 °C": 89.0, "300 °C": 53.0, "400 °C": 38.0}, "share_of_the_network's_resistance_in_r²SCAN": {"100 °C": "5%", "400 °C": "9%"}}, {"step": "the proton turns on its O", "top": "a saddle", "sites": ["In2Zn"], "H_moves_Å": 2.67, "film's_change": {"furthest_move": "O by 0.69 Å", "move_over_0.5_Å": "1 O"}, "hydrogen": [{"nearest_O_Å": 0.962, "next_O_Å": 2.63, "between_those_O_Å": 2.65, "nearest_O's_metals": "Zn at 2.01 Å (4 O), In at 2.06 Å (4 O)", "Bader_charge_e": 0.52}], "atoms_within_3.5_Å_of_the_moving_H_xyz": "H 0.00 0.00 0.00; O 0.94 -0.02 -0.19; In -1.49 1.77 -0.12; In 1.47 -1.65 0.97; Zn 1.83 1.78 -0.10; O 0.24 2.31 -1.24; O -1.84 0.50 -1.89; O -2.53 0.34 0.96; O 0.70 0.26 2.91; O -0.15 -2.22 2.08; In -1.60 -1.66 -2.12; O -0.75 2.59 1.64; Zn -0.41 1.34 -3.03; O -2.34 -2.45 -0.30", "imaginary_wavenumber_cm⁻¹": 352, "over_the_lowest_site_eV": {"r²SCAN": 1.2, "HSE06": 1.29, "HISS": 1.42, "HSE06, relaxed": 1.3}, "prefactor_from_r²SCAN's_lowest_site_THz": {"100 °C": 5.5, "200 °C": 5.8, "300 °C": 6.1, "400 °C": 6.4}, "share_of_the_network's_resistance_in_r²SCAN": {"100 °C": "0%", "400 °C": "0%"}, "sets_the_barrier_in": ["DD-PBE0", "HISS"]}, {"step": "the proton moves to another O", "top": "a saddle", "sites": ["In2Zn2", "In3Zn"], "H_moves_Å": 1.98, "film's_change": {"furthest_move": "O by 0.77 Å", "move_over_0.5_Å": "2 O and 1 In", "bonds_broken": "1 In–O, 1 Ga–O and 1 Zn–O", "bonds_made": "1 In–O and 2 Zn–O"}, "hydrogen": [{"nearest_O_Å": 1.147, "next_O_Å": 1.29, "between_those_O_Å": 2.41, "nearest_O's_metals": "In at 2.06 Å (5 O), In at 2.15 Å (5 O)", "Bader_charge_e": 0.62}], "atoms_within_3.5_Å_of_the_moving_H_xyz": "H 0.00 0.00 0.00; O 0.30 -0.34 1.06; O -0.05 0.67 -1.10; In 0.47 1.66 1.53; Zn 0.36 -2.44 -0.37; O 1.97 -1.49 -1.10; In 0.60 -0.36 -2.81; O -1.22 -2.62 0.90; O 2.45 1.79 0.56; O -0.47 -2.14 -2.19; In -1.52 1.85 -1.96; In -0.46 -1.55 2.66; In 3.16 0.08 -0.42; O -1.46 1.72 2.45; O 0.13 3.44 0.44", "imaginary_wavenumber_cm⁻¹": 534, "over_the_lowest_site_eV": {"r²SCAN": 1.18, "HSE06": 1.39, "HISS": 1.72, "HSE06, relaxed": 1.41}, "prefactor_from_r²SCAN's_lowest_site_THz": {"100 °C": 9600.0, "200 °C": 4100.0, "300 °C": 2500.0, "400 °C": 1700.0}, "share_of_the_network's_resistance_in_r²SCAN": {"100 °C": "0%", "400 °C": "0%"}, "sets_the_barrier_in": ["r²SCAN"]}], "long-range_barrier_eV": {"r²SCAN": 1.18, "HSE06": 1.29, "DD-PBE0": 1.29, "HISS": 1.42, "HSE06, relaxed": 1.29}, "its_range_across_methods": {"eV": 0.24, "percent_of_their_mean": 19}, "that_barrier_plus_the_lowest_site's_formation_energy_eV": {"r²SCAN": -0.16, "HSE06": 0.04, "DD-PBE0": 0.37, "HISS": 0.43, "HSE06, relaxed": 0.07}, "level_(+1/−1)_between_the_lowest_forms,_with_H⁻_alone_at_−1,_from_the_conduction_edge_eV": {"r²SCAN": 1.14, "HSE06": 1.03, "DD-PBE0": 0.7, "HISS": 0.69, "HSE06, relaxed": 1.0}, "that_level_with_the_lower_of_H⁻_and_a_hydroxyl_beside_two_trapped_electrons_eV": {"r²SCAN": 0.91, "HSE06": 0.79, "DD-PBE0": 0.47, "HISS": 0.55, "HSE06, relaxed": 0.75}, "methods_agree_on_that_one's_sign": true, "diffusivity": {"100 °C": {"log10_of_D_in_cm²/s": {"r²SCAN": -16.0, "HSE06": -17.6, "DD-PBE0": -17.7, "HISS": -20.0, "HSE06, relaxed": -17.7}, "range_in_decades": 3.9, "log10_of_D_at_the_edge": "the same", "proton's_over_deuteron's_in_r²SCAN": 3.0}, "200 °C": {"log10_of_D_in_cm²/s": {"r²SCAN": -13.2, "HSE06": -14.3, "DD-PBE0": -14.4, "HISS": -16.1, "HSE06, relaxed": -14.4}, "range_in_decades": 2.9, "log10_of_D_at_the_edge": "the same", "proton's_over_deuteron's_in_r²SCAN": 2.3}, "300 °C": {"log10_of_D_in_cm²/s": {"r²SCAN": -11.4, "HSE06": -12.1, "DD-PBE0": -12.2, "HISS": -13.6, "HSE06, relaxed": -12.2}, "range_in_decades": 2.2, "log10_of_D_at_the_edge": "the same", "proton's_over_deuteron's_in_r²SCAN": 2.0}, "400 °C": {"log10_of_D_in_cm²/s": {"r²SCAN": -10.1, "HSE06": -10.6, "DD-PBE0": -10.7, "HISS": -11.8, "HSE06, relaxed": -10.6}, "range_in_decades": 1.7, "log10_of_D_at_the_edge": "the same", "proton's_over_deuteron's_in_r²SCAN": 1.8}}, "Arrhenius_fit_of_D": {"activation_energy_eV": {"r²SCAN": 0.98, "HSE06": 1.16, "DD-PBE0": 1.17, "HISS": 1.35, "HSE06, relaxed": 1.18}, "log10_of_D0_in_cm²/s": {"r²SCAN": -2.8, "HSE06": -1.9, "DD-PBE0": -1.9, "HISS": -1.8, "HSE06, relaxed": -1.8}}, "notes": ["The defect was undone at 94 minima of charge +1, and the film gained under 0.05 eV at each."], "run_times": ["rough r²SCAN relaxations of a search, in our DFT code, 98 runs (174 atoms): 47 to 300 s each on 4 vCPUs (AMD EPYC).", "rough r²SCAN searches for saddles, from guesses or nudged elastic bands, with their descents, in our DFT code, 135 runs (175 atoms): 513 to 4,394 s each on 4 vCPUs (AMD EPYC, Intel Xeon).", "rough r²SCAN nudged elastic bands with twice the images, and their saddles and descents, in our DFT code (175 atoms): 795 s on 8 vCPUs (AMD EPYC).", "rough r²SCAN searches for saddles, from guesses or nudged elastic bands, with their descents, in our DFT code, 32 runs (175 atoms): 79 to 549 s each on 8 vCPUs (AMD EPYC, Intel Xeon).", "rough r²SCAN relaxations of a search, in our DFT code, 2 runs (174 atoms): 53 to 78 s each on 8 vCPUs (AMD EPYC).", "r²SCAN relaxation and single point, in our DFT code, 7 runs (175 atoms): 16 to 24 s each on one H200.", "single points in HSE06, DD-PBE0, HISS, with the search for lower states, in our DFT code, 18 runs (175 atoms): 41 to 61 s each on one H200.", "HSE06 relaxation and single point, in our DFT code, 7 runs (175 atoms): 24 to 34 s each on one H200.", "the whole cell's rough r²SCAN force constants, by finite differences, in our DFT code, 18 runs (175 atoms): 143 to 200 s each on one H200.", "r²SCAN saddle search and single point, in our DFT code, 11 runs (175 atoms): 14 to 25 s each on one H200.", "HSE06 saddle search and single point, in our DFT code, 11 runs (175 atoms): 36 to 77 s each on one H200.", "the molecule H₂ in each method, in our DFT code (2 atoms): 136 s on one H200.", "r²SCAN saddle search and single point, in our DFT code, 10 runs (175 atoms): 309 to 728 s each on 8 vCPUs (Intel Xeon).", "single points in HSE06, DD-PBE0, HISS, with the search for lower states, in our DFT code, 10 runs (175 atoms): 40 to 72 s each on one H100.", "HSE06 saddle search and single point, in our DFT code, 10 runs (175 atoms): 34 to 54 s each on one H100.", "the whole cell's rough r²SCAN force constants, by finite differences, in our DFT code, 10 runs (175 atoms): 154 to 205 s each on one H100."]}